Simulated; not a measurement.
{"formula": "Y3PdSn3Ge2", "space_group": "P-62m", "property": "relaxed structure and formation energy", "method": {"name": "r²SCAN", "program": "dft", "known_error": "On alloys and other crystals with few anions or none in our tests, it missed measured formation enthalpies by 0.05 eV per atom and volumes by 1.5% on average. Its competing phases and elements may have used any of our builds. Put on one zero, their energies agreed within 0.13 meV per atom in nine of ten, but about one magnetic run in fifty ended in another state."}, "notes": ["A learned potential took the relaxation's first steps, and DFT finished it. No distortion of lower symmetry was looked for, except any that an order of spins or orbitals brings, so the crystal may be unstable against one.", "The values with spin–orbit coupling rest on a further run, with no atom moved. All the others leave it out.", "The hull is built from a list of measured and predicted phases of these elements, in the same method. Most of those were relaxed by a learned potential and then loosely by DFT, which in a few left the potential's cell as it was.", "In our tests the cohesive energies of 22 transition metals missed by 0.4 eV per atom on average, and a compound carries its elements' errors in proportion.", "The states at the Fermi level are averaged over about 0.1 eV.", "Our list of phases has no other structure of this formula, so none was compared.", "r²SCAN puts grey tin, the reference for Sn, about 0.1 eV per atom too far below white tin, the metal (against the real difference in Mehl et al., arXiv:2010.07168). So a metal's formation energy can be about 0.1 eV too high for each Sn atom, as our fit to measured intermetallics also finds, with a wide scatter. That changes its energy above the hull only where elemental Sn is a competing phase."], "values": {"formation_energy_eV_per_atom": -0.705, "energy_above_hull_meV_per_atom": 92, "cohesive_energy_eV_per_atom": 4.48, "band_gap_eV": 0.0, "states_at_fermi_level_per_eV_per_atom": 0.51, "unenhanced_sommerfeld_coefficient_mJ_per_K2_per_mol_of_atoms": 1.21, "density_g_per_cm3": 7.02, "volume_Å3_per_atom": 22.98, "magnetic_order": "none", "formation_energy_with_spin_orbit_eV_per_atom": -0.703, "band_gap_with_spin_orbit_eV": 0.0, "states_at_fermi_level_with_spin_orbit_per_eV_per_atom": 0.52, "dimensions_of_bonding": 3, "is_polar": false, "nearest_neighbours_Å": {"Pd–Sn": 2.81, "Sn–Ge": 2.89, "Y–Pd": 3.03}, "neighbours": {"Y": "1 Pd at 3.03 Å, 4 Ge at 3.11 Å and 6 Sn (2 at 3.37 and 4 at 3.38 Å)", "Pd": "6 Sn at 2.81 Å and 3 Y at 3.03 Å", "Sn": "2 Pd at 2.81 Å, 2 Ge at 2.89 Å, 2 Sn at 3.23 Å and 6 Y (2 at 3.37 and 4 at 3.38 Å)", "Ge": "3 Sn at 2.89 Å and 6 Y at 3.11 Å"}, "shortest_distances_of_other_pairs_Å": {"Y–Y": 3.97}, "lowest_mixture_of_other_formulas": [{"formula": "YSn2", "space_group": "Cmcm", "share_of_atoms": 0.417, "formation_energy_eV_per_atom": -0.639, "structure_is_from": "the Materials Project"}, {"formula": "Y5Pd4Ge6", "space_group": "Immm", "share_of_atoms": 0.417, "formation_energy_eV_per_atom": -1.002, "structure_is_by_analogy": true}, {"formula": "YSnGe", "space_group": "Cmcm", "share_of_atoms": 0.167, "formation_energy_eV_per_atom": -0.679, "structure_is_from": "the Materials Project"}], "energy_above_that_mixture_meV_per_atom": 92}, "structure": {"cell": {"a": 7.527, "c": 4.215}, "sites": [["Y", "3f", 0.4026, 0, 0], ["Pd", "1a", 0, 0, 0], ["Sn", "3g", 0.7525, 0, 0.5], ["Ge", "2d", "1/3", "2/3", 0.5]], "relaxed_in": "r²SCAN", "before_relaxation": {"source": "a calculated one from the Alexandria database", "space_group": "P-62m", "cell": {"a": 7.602, "c": 4.197}, "sites": [["Y", "3f", 0.4027, 0, 0], ["Pd", "1a", 0, 0, 0], ["Sn", "3g", 0.7519, 0, 0.5], ["Ge", "2d", "1/3", "2/3", 0.5]]}}, "notes_on_the_results": {"notes": ["The formation energy is relative to hcp Y (ferromagnetic in r²SCAN, unlike the real metal; the moments lower that metal by about 40 meV per Y atom), fcc Pd (ferromagnetic in r²SCAN, unlike the real metal; the moments lower that metal by about 10 meV per Pd atom), grey Sn and diamond Ge.", "No lower state came from starting with parallel or opposed spins."]}, "run_times": {"relaxation_and_ground_state": ["The learned potential PET-MAD, first guess at the structure, which DFT may not use (9 atoms): 11 s on 4 vCPUs (Intel Xeon).", "r²SCAN single point, 10 runs (9 atoms): from 7 s (225 k-points, light settings) to 42 s (225 k-points, spin-polarised, light settings) on 4 vCPUs (AMD EPYC), summing to 3.3 min.", "r²SCAN single point, 4 runs (18 atoms, spin-polarised, light settings): from 17 s (5×5×5 k-mesh) to 30 s (162 k-points) on 16 vCPUs (AMD EPYC), summing to 92 s.", "r²SCAN relaxation (9 atoms, 225 k-points, 4 steps): 20 s on 4 vCPUs (AMD EPYC).", "r²SCAN single point with band energies (9 atoms, 270 k-points, bands at 120 k-points): 11 s on 16 vCPUs (AMD EPYC).", "r²SCAN single point with density of states (9 atoms, 112 k-points, 896-point k-mesh for the density of states): 24 s on 4 vCPUs (AMD EPYC).", "r²SCAN+SOC single point with density of states (9 atoms, 112 k-points, 896-point k-mesh for the density of states): 27 s on 16 vCPUs (Intel Xeon).", "Together these used 52 vCPU-minutes."]}}